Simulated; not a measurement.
{"formula": "Hf3Co6P5", "space_group": "Pmmn", "property": "magnetic ground state among collinear orders", "method": {"name": "r²SCAN", "program": "dft", "known_error": "On metals of V to Ni other than oxides and halides in our tests, it told rightly whether a magnet has a net moment or is an antiferromagnet in 82 of 96, made strong magnets' net moments 14% too large on average, and gave moments to 13 of 22 that have no magnetic order. Its competing phases and elements may have used any of our builds. Put on one zero, their energies agreed within 0.13 meV per atom in nine of ten, but about one magnetic run in fifty ended in another state."}, "notes": ["The moments are spins alone, and a site's is that within a sphere whose radius is about 0.4 of its atom's shortest bond.", "A label such as Hf1 counts that element's sites, in the structure's order.", "The values with spin–orbit coupling rest on a further run, with no atom moved and the spins started along c. All the others leave it out.", "The polarisation is averaged over about 0.1 eV.", "Moments that are too large can reverse the polarisation's sign, as they do in iron.", "r²SCAN puts the magnetic metals Cr, Fe and Co too low in energy beside many of their compounds, so one that has been made can seem unstable, most of all where that element is among its competing phases.", "In our tests r²SCAN made most magnetic metals' net moments too large, a few by over half. A weak moment can be several times too large, and even a large one may not be real."], "caution": "Some of these results are doubtful; see the notes after them.", "values": {"magnetic_order": "ferrimagnetic", "kind_of_order_is_decided_in_this_method": false, "net_moment_μB_per_formula_unit": 0.74, "magnetisation_T": 0.049, "site_moments_μB": {"Hf1": 0.03, "Co1": -0.18, "Co2": 0.83, "Co3": 0.65, "Co4": -0.56}, "spin_polarisation_at_fermi_level_percent": 20, "with_spin_orbit": {"sizes_of_spin_moments_μB": {"Co": {"from": 0.14, "to": 0.83}}, "net_spin_moment_μB_per_formula_unit": 0.83}, "without_it_on_the_same_k_points": {"sizes_of_spin_moments_μB": {"Co": {"from": 0.14, "to": 0.83}}, "net_spin_moment_μB_per_formula_unit": 0.82}, "list_of_orders": [{"order": "the ground state's order (spins opposed in none of the Co3–Co3 pairs at 2.56 Å, none of the Co4–Co4 pairs at 2.76 Å and all of the Co3–Co4 pairs at 3.93 Å)", "energy_meV_per_magnetic_atom": 0}, {"order": "spins opposed in none of the Co3–Co3 pairs at 2.56 Å, all of the Co4–Co4 pairs at 2.76 Å and all of the Co3–Co4 pairs at 3.93 Å (0.2 to 0.8 μB on Co)", "energy_meV_per_magnetic_atom": 3.0}, {"order": "spins opposed in all of the Co3–Co3 pairs at 2.56 Å, none of the Co4–Co4 pairs at 2.76 Å and half of the Co3–Co4 pairs at 3.93 Å (0.3 to 0.9 μB on Co)", "energy_meV_per_magnetic_atom": 19.6}]}, "structure": {"origin_choice": 2, "cell": {"a": 3.583, "b": 11.179, "c": 8.841}, "sites": [["Hf", "2a", 0.25, 0.25, 0.24], ["Hf", "4e", 0.25, 0.5948, 0.2578], ["Co", "2b", 0.25, 0.75, 0.0184], ["Co", "2b", 0.25, 0.75, 0.5221], ["Co", "4e", 0.25, 0.0815, 0.4901], ["Co", "4e", 0.25, 0.5551, 0.9036], ["P", "2a", 0.25, 0.25, 0.6264], ["P", "4e", 0.25, 0.1317, 0.9703], ["P", "4e", 0.25, 0.5772, 0.6549]], "relaxed_in": "r²SCAN", "starting_structure": "a calculated one from the Alexandria database"}, "ground_state": {"method": "r²SCAN", "program": "dft", "energy_above_hull_meV_per_atom": 36}, "notes_on_the_results": {"notes": ["By their coarse meshes of k-points, the list's energies can be several meV off.", "The magnetic order is undecided, since the lowest states are too close to rank with confidence. One of them has opposed spins and no net moment, and the values are for another. Spins are parallel out to 3.77 Å, and opposed in all of the Co3–Co4 pairs at 3.93 Å and in all at 3.96 Å. That leaves out the Co atoms with smaller moments.", "This is the lowest state found from 81 collinear starts. The list's distances and energies, per magnetic atom, are from rougher runs with fewer k-points, on the structure relaxed from parallel spins. Some spins of a parallel start turned over by themselves, so there is no relaxed parallel state to compare with. The list leaves out further states, from +19.8 up. The atoms that count as magnetic here are 5/6 of the Co."]}}